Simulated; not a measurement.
{"formula": "ScNi5Ge2", "space_group": "Immm", "property": "optical response and colour of a metal", "method": {"name": "r²SCAN", "program": "dft", "known_error": "In our tests on 21 metals, its reflectance near 633 nm missed the measured one by 4 percentage points in the median, but by 19 to 28 in copper, TiN and AuAl₂, and in an earlier test by 38 in VN."}, "notes": ["The spectrum is that of independent particles, without local fields or spin–orbit coupling. The free electrons' damping isn't calculated, but taken as 0.1 eV. The transitions between bands are smeared by 0.1 eV, and their lifetimes, which would smooth peaks and dips, are left out.", "A reflectance is a flat surface's at normal incidence, and the colour is that of its mirror reflection in daylight. They and ε are means over polarisations. The film is free-standing and has that mean ε, and the sunlight is AM1.5G. The sphere is far smaller than the wavelength, and a value for a range is a mean over photon energy.", "The lowest plasmon is taken as the first energy at which ε₁ rises through zero with an ε₂ under 2, or under 5 if that zero is sharp. The strongest peak of energy loss can lie far higher. Over 8 eV ε₁ often grazes zero, so the plasmon can be many eV wide, and another zero could have counted. Its energy hasn't been tested against measurement."], "values": {"unscreened_plasma_energy_of_free_electrons_eV": 3.11, "least_unscreened_plasma_energy_over_polarisations_eV": 2.91, "polarisation_of_plasmon_and_onset": "none, as they are those of the mean ε", "lowest_plasmon_eV": 17.37, "interband_onset_eV": null, "reflectance_percent": {"450 nm": 50, "550 nm": 54, "633 nm": 61, "650 nm": 63}, "permittivity_at_633_nm": {"ε1": -7.6, "ε2": 17}, "interband_ε2": {"0.5 eV": 76, "0.75 eV": 54, "1 eV": 46, "1.25 eV": 42, "1.5 eV": 33, "2 eV": 16, "3 eV": 10, "5 eV": 8.4}, "plasmonic_quality_−ε1/ε2_at_633_nm": 0.45, "colour_CIELAB": {"L*": 79, "a*": 4, "b*": 6, "C*": 7}, "sunlight_absorbed_by_an_opaque_piece_percent": 39, "daylight_through_a_10_nm_film_percent": 30, "width_of_hyperbolic_range_eV": 0.0, "absorption_of_a_small_sphere_in_water_um2_per_um3": {"400 to 700 nm": 20, "700 to 1350 nm": 4.0}, "mean_interband_ε2_from_800_to_2500_nm": 48}, "structure": {"cell": {"a": 3.469, "b": 6.655, "c": 9.087}, "sites": [["Sc", "2a", 0, 0, 0], ["Ni", "2d", 0.5, 0, 0.5], ["Ni", "8l", 0, 0.1897, 0.3615], ["Ge", "4j", 0.5, 0, 0.2452]], "relaxed_in": "r²SCAN", "starting_structure": "a calculated one from the Alexandria database"}, "ground_state": {"method": "r²SCAN", "program": "dft", "energy_above_hull_meV_per_atom": 81, "magnetic_order": "none"}, "notes_on_the_results": {"notes": ["The free electrons' plasma energy is 3.11 eV (3.2 along a, 3.2 along b and 2.9 along c). The mean ε₁ first rises through zero at 0.83 eV, but with an ε₂ of 52 that is too damped to count as a plasmon. The lowest zero that is sharp, or has little loss, is the plasmon at 17.37 eV.", "The mean ε₂ of the transitions between bands is already over 1 at 0.3 eV, the lowest energy that is looked at, so no onset is given. A clear window, in which it stays under 1 just above the plasmon, is looked for only where the plasmon lies under 5 eV.", "At 633 nm, depending on the polarisation, it reflects 59% along a, 64% along b and 61% along c, a contrast of 5 points.", "The absorption of a small sphere of it in water has no strong, clear peak between 0.5 and 5 eV, but rises to 56 μm² per μm³ by 5 eV. The sphere's plasmon needs ε₁ near −3.5 and a small ε₂.", "From 2.96 eV to 4.06 eV, ε₁ is negative for one polarisation and positive for another, and that is the widest of several such stretches. But to count as hyperbolic it has to be larger in size than ε₂ in both, and no such range is 0.05 eV wide. Within that stretch it comes nearest at 3.16 eV, where ε is 1.3 + 10i along a, −2.8 + 8.8i along b and −0.18 + 12i along c."]}, "run_times": {"this_property": ["r²SCAN single point with independent-particle optics (8 atoms, 640 k-points, 160-point k-mesh for the optics, 129 bands, k·p interpolation between the k-points): 2.4 min on 4 vCPUs (Intel Xeon)."]}}